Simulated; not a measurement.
{"formula": "CuZn2InSe4", "space_group": "I-42m", "property": "self-trapping of a carrier as a small polaron", "of": {"carrier": "electron"}, "method": {"name": "r²SCAN supercell at one k-point, searched from several distortions in PBEsol, with the carrier's self-interaction avoided by taking its energy from an orbital of the distorted, neutral cell and its forces from a run with a twentieth of it, and corrected for the cell's size", "program": "VASP 6.6.1, with our DFT code for the permittivities, and pydefect 0.10.1 for the correction", "known_error": "In 34 cases in oxides and halides, of which only three were free holes, it agreed with measurement on whether a carrier traps itself."}, "notes": ["A starting distortion around a single atom was calculated for In, and for no other element.", "The remaining notes are on the crystal's structure and ground state.", "r²SCAN puts Cu's and Ag's filled d levels too high, so such a compound's gap is typically 0.6 to 1.1 eV too narrow, and can close."], "structure": {"cell": {"a": 5.735, "c": 11.497}, "sites": [["Cu", "2a", 0, 0, 0], ["Zn", "4d", 0, 0.5, 0.25], ["In", "2b", 0, 0, 0.5], ["Se", "8i", 0.2356, 0.2356, 0.1284]], "relaxed_in": "r²SCAN", "starting_structure": "a calculated one from the Materials Project"}, "values": {"trapping_energy_eV": 0.0}, "ground_state": {"method": "r²SCAN", "program": "our DFT code", "energy_above_hull_meV_per_atom": 5, "magnetic_order": "none"}, "notes_on_the_results": {"notes": ["The supercell has 48 atoms, and its images lie 10.7 Å apart. In that cell, at one mean-value k-point, away from Γ, VASP relaxed one starting distortion with PBEsol, and then with r²SCAN the lowest that stayed localised. In r²SCAN, at that k-point, the undistorted cell's lowest empty orbital is 58% on Se, 25% on In, 10% on Cu and 7% on Zn, counting only what lies within spheres about the atoms, which would miss much of it if it is s-like.", "No self-trapped electron was found. Held on a single In (one with 4 Se neighbours), it costs 0.98 eV more than a free electron at the conduction-band bottom, and is on the verge of spreading out. So the trapping energy is given as 0. A large polaron, wider than the cell, isn't ruled out."]}, "run_times": {"this_property": ["Our DFT code, r²SCAN single point (8 atoms, 75 k-points): 10 s on 4 vCPUs (AMD EPYC).", "Our DFT code, r²SCAN DFPT Γ-point phonons, permittivity and Born charges with their ground state (8 atoms, 200 k-points, further k-points of its own for the field's response): 70 s on 16 vCPUs (AMD EPYC).", "pydefect, finite-size charge corrections, 2 runs: 3 s each on 4 vCPUs."]}}